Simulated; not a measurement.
{"formula": "Sr2InTaO6", "space_group": "Fm-3m", "property": "Seebeck coefficient against doping and temperature", "of": {"carriers": "holes"}, "method": {"name": "Boltzmann equation at a constant relaxation time, on r²SCAN's bands with spin–orbit coupling", "program": "The DFT code and BoltzTraP2 26.3.1", "known_error": "In our only tests with gaps over 1 eV in r²SCAN, on three oxides and TiCoSb, whose gaps reach 2.2 eV, it fell short of all 14 measured coefficients, typically by a third."}, "notes": ["BoltzTraP2 interpolated the bands from 70 k-points that symmetry leaves distinct, and misses further points near the edges by about 1 meV.", "Each mass is that of one parabolic band with as many holes and the same conductivity or Seebeck coefficient.", "While one sign of carrier conducts, the coefficient depends on how the relaxation time changes with energy, and not on its length. The second set of values has scattering in proportion to the density of states, which in doped crystals missed measurements by more, nearly always falling short, and sometimes had the wrong sign.", "Doping only moves the Fermi level in the static crystal's bands, which is crude at 10²¹ per cm³. Phonon drag and polarons are left out, and whether the crystal can be so doped or so heated isn't calculated.", "The remaining notes are on the crystal's structure and ground state.", "In a wide-gap oxide of Ti, V, Nb, Ta, Mo or W, the gap in r²SCAN is typically 0 to 15% below the measured edge of absorption, by our tests.", "With spin–orbit coupling a gap in r²SCAN is usually too narrow, so it needn't be nearer the real one than the gap without."], "caution": "Some of these results are doubtful; see the notes after them.", "values": {"net_doping_per_cm3": [1e+18, 1e+19, 1e+20, 1e+21], "seebeck_coefficient_microvolt_per_K": {"300 K": [732, 534, 338, 162], "600 K": [824, 626, 428, 235], "900 K": [864, 666, 468, 271]}, "seebeck_coefficient_with_scattering_by_density_of_states_microvolt_per_K": {"300 K": [656, 459, 268, 116], "600 K": [769, 570, 374, 189], "900 K": [821, 622, 425, 232]}, "conductivity_over_relaxation_time_1e18_per_ohm_m_s": {"300 K": [0.014, 0.14, 1.4, 14], "600 K": [0.013, 0.13, 1.3, 13], "900 K": [0.012, 0.12, 1.2, 12]}, "fermi_level_below_the_valence_band_top_eV": {"300 K": [-0.15, -0.09, -0.03, 0.05], "600 K": [-0.36, -0.24, -0.12, 0.01], "900 K": [-0.59, -0.41, -0.23, -0.04]}, "conductivity_mass_in_electron_masses": {"300 K": [2.0, 2.0, 2.0, 2.1], "600 K": [2.1, 2.1, 2.1, 2.1], "900 K": [2.3, 2.3, 2.3, 2.3]}, "seebeck_mass_in_electron_masses": {"300 K": [6.3, 6.4, 6.4, 6.8], "600 K": [6.5, 6.5, 6.5, 6.4], "900 K": [5.9, 5.9, 5.9, 5.8]}, "highest_power_factor_over_relaxation_time_1e10_W_per_m_K2_s": {"300 K": 35, "600 K": 73, "900 K": 89}, "doping_at_that_power_factor_per_cm3": {"300 K": 1e+21, "600 K": 1e+21, "900 K": 1e+21}, "seebeck_coefficient_at_that_power_factor_microvolt_per_K": {"300 K": 162, "600 K": 235, "900 K": 271}, "gap_of_these_bands_eV": 4.79}, "structure": {"cell": {"a": 8.174}, "sites": [["Sr", "8c", 0.25, 0.25, 0.25], ["In", "4a", 0, 0, 0], ["Ta", "4b", 0.5, 0.5, 0.5], ["O", "24e", 0.2589, 0, 0]], "relaxed_in": "r²SCAN", "starting_structure": "a calculated one from the Materials Project"}, "ground_state": {"method": "r²SCAN", "program": "dft", "energy_above_hull_meV_per_atom": 38, "magnetic_order": "none"}, "notes_on_the_results": {"notes": ["The bands have a gap of 4.79 eV, against a gap of 4.90 eV without spin–orbit coupling.", "Within 0.3 eV of their top, the valence bands have maxima at Γ (one valley, shared by 2 bands), at Γ (one valley, 0.02 eV lower), at L (4 valleys, 0.12 eV lower) and at L (4 valleys, 0.26 eV lower). Valleys with a barrier of under 15 meV between them count as one.", "The highest power factor is sought among the dopings of 10¹⁷ to 10²¹ per cm³ that give the coefficient the carriers' own sign, and leave the Fermi level within 0.5 eV of the gap. At 300, 600 and 900 K it is still rising at one of those limits.", "The remaining notes are on the crystal's structure and ground state.", "The crystal lies 38 meV per atom above another structure of this formula, a measured one (COD 1544359) in space group P2_1/c."]}, "run_times": {"this_property": ["r²SCAN+SOC single point with band energies (10 atoms, 4×4×4 k-mesh, bands at 20 k-points): 15 s on 4 vCPUs (AMD EPYC).", "r²SCAN+SOC single point with band energies (10 atoms, 4×4×4 k-mesh, bands at 78 k-points): 13 s on 16 vCPUs (AMD EPYC).", "BoltzTraP2, band interpolation and Boltzmann transport (10 atoms, 15 bands, 70 irreducible k-points): 7 s on 4 vCPUs (Intel Xeon).", "BoltzTraP2, band interpolation and search for valleys (10 atoms, 15 bands, 70 irreducible k-points): 3 s on 4 vCPUs (Intel Xeon).", "Together these used 5.1 vCPU-minutes."]}}